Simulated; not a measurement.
{"formula": "YGaO3", "space_group": "Pnma", "property": "barrier to an ion's migration", "of": {"ion": "O", "charge": -2, "mechanism": "vacancy", "path": "the easiest"}, "method": {"name": "HSE06 in a supercell, on paths from nudged elastic bands in the learned potential PET-MAD", "program": "The DFT code, with UPET 0.3.1 and ASE 3.30 for the paths", "known_error": "In our tests on 21 barriers of charged defects in insulators, nearly all of them vacancies, HSE06 missed the measured one by 0.16 eV on average and was too low in 17, where r²SCAN missed by 0.13 eV."}, "notes": ["The barrier is the least energy, above the lowest form of one isolated vacancy, at which the hops that were found join into an endless path. The energy to make the vacancy, its binding to other defects, and zero-point motion are left out.", "The supercell has 80 atoms and repeats every 10.5 Å, with the crystal's lattice held. The vacancy is made by removing O²⁻, against a uniform background charge, so no polaron goes with it. The lattice is r²SCAN's, and HSE06's own could give another barrier. The potential has no notion of charge, so its own energies may be those of another charge.", "The potential's own figures come from structures that the learned potential PET-MAD relaxed and DFT didn't. The potential was trained on r²SCAN, and has no notion of charge.", "HSE06 samples the supercell's whole zone with one special k-point.", "Within one search, any second potential only recalculates the energies, with no atom moved, and its figures aren't given here.", "An element's sites are numbered in the order in which the structure lists them.", "The search follows a limited number of forms and hops, and can miss a lower path.", "Fixed settings of the search for hops, unless a run says otherwise: BFGS relaxes the defect's forms to 0.015 eV/Å or for 150 steps, whichever comes first. Each hop is first relaxed halfway along, in up to 5 of the roomiest ways past the atoms in between. Only hops that may bear on a barrier, and a few more, get a band, by one of those ways. Another way gets one only if its middle lies below that band's top, so a lower way can be missed. A band starts with 5 to 9 images between its ends, and has springs of 1 eV/Å² and the improved tangent. FIRE moves it to 0.3 eV/Å or for 25 steps, and then, with its top image climbing and looser limits for the others, to 0.04 eV/Å or for 80 steps. A band that passes a resting place is split there. A top image that hasn't settled is then moved on its own, by BFGS. A hop is given up if its ends relax to other places, if over 0.12 eV/Å is left on its top image, or if an atom jumps over 2.2 Å between images. In a larger cell BFGS relaxes each form and saddle to 0.01 eV/Å or for 110 steps, with a saddle kept from moving along its band. Any band still running 120 minutes into the search is stopped, and so is any relaxation at 180 minutes.", "Fixed settings of DFT's correction of a hop: it takes up to 10 quasi-Newton steps, which start from the potential's force constants and move no atom over 0.2 Å. They end once the next is predicted to change the energy by under 0.02 eV, or 0.06 after the last that is allowed, and that change is added. A saddle whose first forces reach 0.15 eV/Å (rms) is also tested by a step off it, if any step is left. HSE06 takes its own such steps after the semilocal functional's, from that one's geometry and force constants wherever it has settled the cell.", "The remaining notes are on the crystal's structure and ground state.", "The gap in r²SCAN is typically 20 to 30% too narrow, by our tests."], "caution": "Some of these results are doubtful; see the notes after them.", "structure": {"cell": {"a": 5.536, "b": 7.545, "c": 5.256}, "sites": [["Y", "4c", 0.0671, 0.25, 0.4821], ["Ga", "4a", 0, 0, 0], ["O", "4c", 0.4651, 0.25, 0.6057], ["O", "8d", 0.197, 0.5543, 0.6952]], "relaxed_in": "r²SCAN", "starting_structure": "a calculated one from the Materials Cloud three-dimensional crystals database, as copied in the data set Massive Atomic Diversity"}, "values": {"barrier_eV": 0.57, "path_crosses_the_crystal": "in the bc plane", "hops_calculated_in_DFT": [{"between": "O2 and O1", "length_Å": 2.76, "saddle_above_the_lowest_form_eV": 0.46}, {"between": "O2 and O2", "length_Å": 2.81, "saddle_above_the_lowest_form_eV": 0.57}, {"between": "O2 and O2", "length_Å": 2.83, "direction": "in the ac plane", "saddle_above_the_lowest_form_eV": 0.61}, {"between": "O2 and O1", "length_Å": 2.77, "saddle_above_the_lowest_form_eV": 0.69}, {"between": "O2 and O1", "length_Å": 2.86, "saddle_above_the_lowest_form_eV": 0.84}, {"between": "O2 and O1", "length_Å": 2.83, "saddle_above_the_lowest_form_eV": 0.91}], "energy_above_the_lowest_form_eV": {"O2": 0.0, "O1": 0.09}, "neighbours_of_the_moving_ion": {"at_the_limiting_saddle": "1 Ga at 1.84 Å and 2 Y at 2.23 to 2.35 Å", "nearest_other_atom_there": "O at 2.54 Å", "nearest_Ga_there_had_they_not_moved": "1.67 Å", "nearest_Ga_when_it_is_on_its_lattice_site": "2 at 1.99 Å"}, "by_the_learned_potential_alone": {"barrier_without_size_correction_eV": null, "energies_along_the_limiting_hop_without_size_correction_eV": [0.0, 0.31, 0.77, 1.1, 0.3, 0.31, 0.31, 0.62, 0.03], "limiting_hop_bows_by_Å": 0.3}}, "ground_state": {"method": "r²SCAN", "program": "dft", "energy_above_hull_meV_per_atom": 31, "magnetic_order": "none"}, "notes_on_the_results": {"notes": ["As the potential relaxes it in this supercell, without DFT, the vacancy is lowest at O2. It is 0.08 eV higher at O1. As DFT relaxed O2, an atom moved 0.9 Å, so its energy may be another form's.", "The barrier isn't corrected for the strain between the defect and its periodic copies, which is often worth 0.1 eV. The potential's correction, from a cell of 320 atoms (15.3 Å), wasn't applied, since the potential misses HSE06's energy for a form or saddle here by over 0.2 eV. By a sum over point charges, the charge's interaction with its copies makes the barrier too high by about 0.5 eV divided by the static permittivity, which wasn't calculated.", "In the potential, and before any correction for the cell's size, the limiting hop has a resting place on the way, 0.79 eV below the saddle.", "For comparison, r²SCAN by the DFT code puts the limiting saddle 0.61 eV above the same form of the vacancy, in the same supercell, where HSE06 has 0.57.", "On the vacancy as r²SCAN had relaxed it, HSE06 found forces of 0.11 eV/Å (rms), and took 1 step, which moved atoms by up to 0.03 Å. On the saddle as r²SCAN had relaxed it, HSE06 found forces of 0.07 eV/Å (rms), and took 1 step, which moved atoms by up to 0.04 Å.", "Of 14 candidate hops, the potential has a finished band for 9. With no correction for the cell's size, it has the limiting hop's top at 1.10 eV. The lowest hops that this calculation left to the potential are one from O2 to O2, of 2.95 Å along b, with its top at 1.63 eV; one from O2 to O2, of 3.10 Å, at 1.99 eV; one from O1 to O1, of 3.16 Å in the ac plane, at 2.21 eV. Those with no finished band include one from O2 to O1, of 3.55 Å, whose roughly relaxed middle lies at 4.06 eV.", "The limiting hop has another hump, at 0.62 eV in the potential, which DFT didn't calculate, so the barrier may be higher.", "HSE06's barrier was sought only for the easiest path. In the semilocal functional, the easiest path takes 0.61 eV, and joining hops into one network in all three directions takes 0.64 eV, by a calculation that rests partly on structures which only the potential relaxed.", "The potential's own barrier has no value, since the top of a hop that may decide the barrier changes from 1.10 to 0.00 eV between supercells of 80 and 320 atoms. Taken as they stand, its energies give 1.10 eV in this supercell."]}, "run_times": {"this_property": ["HSE06 single point, 17 runs: from 7 s (20 atoms, 18 k-points) to 47 s (79 atoms, 1 k-point, charged cell) on 16 vCPUs (AMD EPYC), summing to 11 min.", "r²SCAN single point, 30 runs: from 13 s (20 atoms, 18 k-points) to 48 s (79 atoms, 1 k-point, charged cell) on 4 vCPUs, summing to 15 min.", "The learned potential PET-MAD, relaxations and nudged elastic bands for a vacancy's hops, then single points of the smaller cell in PET-OMat (79 atoms, at least 9 paths, minima and saddles relaxed again with 319 atoms): 11 min on 16 vCPUs (Intel Xeon).", "The learned potential PET-MAD, finite-difference Hessian to precondition DFT's steps, 8 runs (79 atoms): 52 to 98 s each on 4 vCPUs (AMD EPYC), summing to 9.4 min.", "Together these used 7.4 vCPU-hours."]}}